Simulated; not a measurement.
{"formula": "TaNb3Te8", "space_group": "P-6m2", "property": "band gap", "method": {"name": "HSE06, without phonons or spin–orbit coupling", "program": "dft", "known_error": "In our tests HSE06 left no gap in two magnets that are measured to have one of about 1 eV or more."}, "notes": ["The calculation keeps the crystal's symmetry, so it could miss a gap that needs orbitals or charges to order, or atoms to pair.", "Spin–orbit coupling, which is left out, can open a gap in a partly filled 4d or 5d shell.", "An atomic sphere holds only a third to three quarters of a 4d or 5d ion's spin.", "The remaining notes are on the crystal's structure and ground state.", "r²SCAN+rVV10 can give a metal moments that are too large, or that the real one lacks, and can choose the wrong order."], "caution": "Some of these results are doubtful; see the notes after them.", "structure": {"cell": {"a": 3.703, "c": 27.785}, "sites": [["Ta", "1a", 0, 0, 0], ["Nb", "1d", "1/3", "2/3", 0.5], ["Nb", "2h", "1/3", "2/3", 0.2514], ["Te", "2g", 0, 0, 0.4345], ["Te", "2h", "1/3", "2/3", 0.0652], ["Te", "2i", "2/3", "1/3", 0.1855], ["Te", "2i", "2/3", "1/3", 0.3165]], "relaxed_in": "r²SCAN+rVV10", "starting_structure": "a calculated one, made by putting other elements into a structure from the Materials Project or the Crystallography Open Database and relaxing it with the learned potential PET-OMat"}, "values": {"band_gap_eV": 0.0, "sizes_of_the_largest_moments_within_atomic_spheres_μB": {"Nb": 0.68, "Ta": 0.42}}, "ground_state": {"method": "r²SCAN+rVV10", "program": "dft", "energy_above_hull_meV_per_atom": 11, "band_gap_eV": 0.0, "magnetic_order": "ferrimagnetic", "kind_of_order_is_decided_in_this_method": false}, "notes_on_the_results": {"notes": ["Neither spin has a gap at the Fermi level in HSE06.", "The moments change markedly in HSE06: one on Nb is 0.68 μB and has turned over, against 0.59 μB in r²SCAN+rVV10.", "HSE06's run for the gap ends with other moments than the ground state's: the net moment per formula unit goes from 0.12 to 3.55 μB.", "The remaining notes are on the crystal's structure and ground state.", "The magnetic order is undecided, since the lowest states are too close to rank with confidence.", "A further run with spin–orbit coupling ended with markedly other moments than the ground state's, which may or may not be the coupling's doing."]}, "run_times": {"this_property": ["HSE06 single point with band energies (12 atoms, 64 k-points, bands at 7 k-points, spin-polarised): 10 min on 16 vCPUs (AMD EPYC).", "HSE06 single point with band energies (12 atoms, 64 k-points, bands at 7 k-points, spin-polarised): 4.6 min on 32 vCPUs (AMD EPYC).", "PBEsol+U single point, 6 runs (12 atoms, 16 k-points, spin-polarised): 6 to 46 s each on 4 vCPUs, summing to 2.0 min.", "PBEsol+U search for the lowest filling of the orbitals (12 atoms, 16 k-points, spin-polarised, light settings): 37 s on 4 vCPUs (Intel Xeon 6975P-C).", "Together these used 5.3 vCPU-hours."]}}